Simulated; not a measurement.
{"material": "amorphous SiO₂/largely crystalline HfO₂ with an oxide layer of 75% Dy and 25% Sn", "family": "dipole layers between amorphous silica and largely crystalline hafnia", "design": {"dopant": "Dy", "codopant": "Sn", "share": 25}, "added_cations_1e14_per_cm2": {"Dy": 5.44, "Sn": 1.81}, "method": "Learned potentials made this structure. NEP89 quenched the two films, and PET-MAD relaxed them, and then, with every mass set to 25 u, melted the middle of the stack at 5000 K, held it at 3200 K for 4.5 ps, cooled it to 1400 K in 9 ps and then to 100 K, and relaxed it. r²SCAN in our DFT code at 500 eV (PAW, Γ point, dipole correction) then relaxed it for up to 12 steps, towards 0.12 eV/Å. Atoms tagged 0 stayed where the potentials put them, and those tagged 2 moved as one body. The undoped stacks' and crystalline oxides' values were calculated beforehand in our DFT code, with the same PAW files. A threshold shift is the vacuum step of a blank, which is the same stack with a layer of HfO₂, less this stack's. The learned potential is poor for open 4f shells, so it melted Y in place of Dy, and only the DFT relaxation tells the two apart. There Dy is trivalent, with its 4f electrons held in the core, so their levels are left out of the gap.", "check_against_measurements": "This method missed its check: for six elements, differences between mean shifts were 0.32 V off, where 0.25 was allowed and predicting no change gives 0.44. That supports a large change's direction, and not its size. The other quantities are unchecked. Measured with Dy alone, in other stacks: about −0.25 V from a 1 nm cap, of which an unknown share reached the interface (Van Elshocht et al., Journal of Vacuum Science and Technology B 27, 209, 2009). No measured shift was compared for Sn.", "limits": "There is no silicon channel, gate metal or fixed charge, and the layer was put at the interface by hand. The potentials have no explicit long-range electrostatics. PET-MAD's energies favour large dipoles more than r²SCAN's do, so it probably exaggerates differences between layers. The slab's free faces can set its gap. The melt's height is fixed by an assumed volume for each oxide, which the added thickness mostly repeats.", "note": "This is one small glass. Its step scatters from glass to glass by 0.6 to 1.2 V, depending on the layer, so only the mean of many is a prediction. A state's shares are as our DFT code divides it among the atoms, and another division would give other shares.", "caution": "Some of these results are doubtful; see the notes after them.", "zero_of_the_shifts": "The blank only adds HfO₂ to HfO₂, which should shift nothing, yet its vacuum step lies 0.26 ± 0.05 V from that of the stack with no layer, for an unknown cause. So the zero of these shifts is unsure by about that much, and those from the blank were mostly more negative than the measured ones. This layer's mean shift is negative from the blank and positive from the stack with no layer, so the calculation doesn't show which way it moves a threshold.", "threshold_shift_of_all_cells_V": {"mean": -0.245, "standard_error": 0.073, "cells": 123, "mean_from_the_stack_with_no_layer": 0.01}, "r2SCAN": {"vacuum_step_hafnia_less_silica_eV": -0.187, "slab_gap_eV": 2.585, "highest_filled_state_shares": {"Si": 0.0, "O": 0.96, "Hf": 0.04, "Dy": 0.0, "Sn": 0.0}, "lowest_empty_state_shares": {"Si": 0.04, "O": 0.6, "Hf": 0.02, "Dy": 0.02, "Sn": 0.32}, "threshold_shift_V": -1.835, "largest_force_left_eV_per_angstrom": 0.095, "dopants": {"Dy": {"effective_coordination_number": 5.79, "oxygen_bond_angstrom": 2.273, "share_of_its_oxygens_on_Si": 0.43, "share_of_its_oxygens_on_Hf": 0.68}, "Sn": {"effective_coordination_number": 3.96, "oxygen_bond_angstrom": 1.967, "share_of_its_oxygens_on_Si": 0.38, "share_of_its_oxygens_on_Hf": 0.38}}, "Si_O_Si_bridges": 39, "oxygens_on_one_Si": 18, "O_O_bonds": 0}, "structure_from_the_learned_potentials": {"cell_angstrom": [10.5, 10.5, 29.0], "elements": "Si O O Si O O Si O O O O O O O O O O O Si Si O Si O O O O Si Si O O Si O O Si Si O Si O Si Si O O O O Si Si O O O O O O O Si Si O O O Si Si Si O O Si O O O Si O O O Si O Hf Hf O Hf O O O Hf O O Hf O O O O O O Hf Hf Hf O O O O Hf O Hf Hf O O Hf Hf O O Hf O Hf Hf O Hf O Hf O Hf O O O O O Hf O O Hf O O O Hf O O O O O O O O O O O Hf O Hf Dy O Dy Dy O Sn O O Dy O Sn O O Dy O O Dy O O O O", "tags": "110110010111001001101111011001000100010100000111100100100011011010001010111222122112212221121211222211121221122221121111221122121121211221221112111111111111111111111", "positions_angstrom": [[4.949, 2.487, 16.219], [3.614, 6.776, 9.65], [6.627, 9.704, 5.33], [2.203, 2.597, 12.284], [9.176, 4.458, 12.299], [6.718, 4.893, 7.523], [4.509, 2.993, 8.236], [5.878, 2.929, 9.089], [7.6, 8.615, 7.621], [3.715, 2.894, 12.788], [7.809, 9.544, 17.118], [8.152, 10.44, 9.772], [5.556, 5.339, 5.186], [1.045, 4.351, 5.847], [3.928, 9.565, 9.718], [8.348, 3.036, 8.187], [1.243, 9.675, 5.46], [7.578, 4.565, 10.159], [0.299, 7.199, 13.713], [0.204, 8.68, 6.237], [4.551, 4.086, 16.135], [9.389, 0.633, 10.641], [3.844, 8.224, 11.816], [0.518, 6.319, 12.342], [4.457, 6.346, 7.306], [1.897, 1.189, 13.065], [6.363, 9.182, 16.458], [7.862, 9.688, 6.406], [9.864, 2.401, 6.15], [0.448, 4.526, 10.353], [4.021, 10.445, 8.346], [7.293, 3.114, 5.738], [2.915, 6.08, 5.213], [0.674, 3.008, 9.789], [3.371, 5.82, 8.368], [4.822, 3.277, 6.657], [7.117, 3.914, 8.767], [0.187, 10.242, 10.231], [1.555, 5.878, 6.102], [7.656, 4.358, 11.769], [3.652, 4.265, 8.786], [3.831, 10.454, 5.226], [1.917, 5.953, 7.684], [3.85, 1.557, 8.436], [6.113, 4.17, 6.185], [3.175, 8.184, 10.307], [6.581, 8.333, 10.025], [1.168, 3.769, 12.775], [5.854, 10.112, 15.256], [1.891, 1.73, 6.079], [5.171, 9.845, 7.364], [1.946, 2.434, 10.666], [8.015, 0.734, 6.895], [0.844, 2.901, 6.583], [0.21, 4.797, 11.939], [9.223, 9.119, 5.728], [2.683, 10.059, 7.51], [0.941, 3.118, 8.197], [0.235, 8.821, 9.457], [7.892, 8.871, 9.245], [2.395, 0.167, 6.024], [1.516, 6.771, 14.723], [6.952, 3.061, 12.447], [8.362, 2.306, 6.716], [1.578, 8.183, 10.099], [4.749, 7.971, 5.307], [0.517, 7.113, 5.845], [4.431, 6.442, 5.692], [9.279, 8.094, 9.697], [0.293, 8.938, 7.844], [9.854, 2.129, 10.183], [5.069, 9.499, 5.765], [6.871, 5.075, 15.011], [6.442, 1.988, 19.543], [9.184, 0.63, 17.202], [3.636, 9.166, 21.994], [4.754, 7.418, 22.283], [6.119, 0.415, 23.756], [2.464, 9.205, 18.239], [3.635, 5.671, 21.995], [4.752, 0.416, 22.281], [10.269, 2.339, 18.015], [8.819, 0.811, 15.198], [7.417, 9.16, 23.384], [3.636, 2.169, 21.993], [10.131, 7.429, 20.053], [8.887, 5.664, 21.995], [6.163, 2.161, 21.797], [8.562, 0.41, 23.806], [2.431, 5.752, 18.199], [5.693, 5.861, 16.441], [2.169, 9.165, 23.388], [1.004, 5.663, 19.633], [3.312, 3.918, 23.807], [7.053, 8.462, 13.043], [7.842, 2.16, 17.805], [8.561, 3.909, 23.805], [4.751, 3.919, 22.281], [8.566, 7.412, 23.812], [7.414, 2.16, 23.382], [2.42, 0.267, 16.975], [7.379, 7.48, 19.541], [5.769, 2.254, 14.823], [2.166, 2.167, 23.383], [3.578, 7.417, 18.598], [0.87, 3.917, 23.757], [8.888, 9.16, 21.994], [0.853, 9.041, 19.66], [10.119, 9.334, 18.087], [10.006, 7.412, 22.286], [10.002, 3.912, 22.282], [0.917, 9.155, 21.804], [7.417, 5.661, 23.384], [0.183, 0.411, 20.182], [6.307, 9.303, 19.706], [3.318, 7.419, 23.814], [0.924, 2.246, 19.673], [2.123, 7.42, 20.006], [5.266, 2.264, 17.789], [2.42, 1.669, 18.415], [6.165, 9.158, 21.8], [6.124, 7.412, 23.757], [7.427, 6.782, 14.02], [2.072, 3.904, 19.955], [6.12, 3.915, 23.755], [2.166, 5.667, 23.387], [2.949, 9.55, 15.049], [0.913, 2.16, 21.799], [7.412, 5.432, 17.76], [8.886, 3.879, 18.391], [6.164, 5.662, 21.799], [0.347, 8.755, 13.404], [0.914, 5.661, 21.801], [5.026, 3.861, 20.148], [10.096, 3.891, 20.114], [3.312, 0.418, 23.806], [8.886, 2.16, 21.991], [5.413, 9.039, 17.817], [0.875, 7.412, 23.762], [0.871, 0.417, 23.756], [5.079, 0.436, 20.139], [6.411, 5.614, 19.71], [4.904, 7.522, 20.155], [10.002, 0.411, 22.282], [3.997, 0.679, 13.911], [7.582, 0.313, 19.617], [3.61, 3.847, 18.513], [8.897, 7.456, 18.033], [0.664, 0.458, 16.207], [3.28, 7.59, 14.821], [6.818, 5.616, 12.41], [9.08, 0.654, 12.244], [0.147, 0.223, 13.991], [4.962, 5.726, 18.349], [5.745, 8.93, 11.684], [4.041, 7.187, 16.573], [4.765, 6.4, 14.228], [7.287, 1.021, 13.639], [3.605, 1.583, 15.921], [10.09, 5.564, 18.115], [5.32, 4.221, 13.603], [9.351, 6.8, 14.36], [7.5, 3.842, 19.837], [6.746, 7.615, 15.901], [5.528, 0.241, 12.406]]}, "structure_after_r2SCAN": {"cell_angstrom": [10.5, 10.5, 29.0], "elements": "Si O O Si O O Si O O O O O O O O O O O Si Si O Si O O O O Si Si O O Si O O Si Si O Si O Si Si O O O O Si Si O O O O O O O Si Si O O O Si Si Si O O Si O O O Si O O O Si O Hf Hf O Hf O O O Hf O O Hf O O O O O O Hf Hf Hf O O O O Hf O Hf Hf O O Hf Hf O O Hf O Hf Hf O Hf O Hf O Hf O O O O O Hf O O Hf O O O Hf O O O O O O O O O O O Hf O Hf Dy O Dy Dy O Sn O O Dy O Sn O O Dy O O Dy O O O O", "tags": "110110010111001001101111011001000100010100000111100100100011011010001010111222122112212221121211222211121221122221121111221122121121211221221112111111111111111111111", "positions_angstrom": [[4.649, 2.669, 15.923], [3.567, 6.771, 9.667], [6.627, 9.704, 5.33], [2.061, 2.754, 12.2], [9.079, 4.378, 12.294], [6.718, 4.893, 7.523], [4.509, 2.993, 8.236], [5.878, 2.931, 9.088], [7.6, 8.615, 7.621], [3.604, 2.956, 12.612], [7.356, 9.8, 16.897], [8.064, 10.433, 9.718], [5.556, 5.339, 5.186], [1.045, 4.351, 5.847], [3.901, 9.538, 9.699], [8.348, 3.036, 8.187], [1.243, 9.675, 5.46], [7.59, 4.631, 10.104], [0.066, 7.325, 13.483], [0.204, 8.68, 6.237], [4.225, 4.248, 15.712], [9.291, 0.646, 10.578], [3.722, 8.287, 11.821], [0.144, 6.464, 12.085], [4.457, 6.346, 7.306], [1.667, 1.384, 12.976], [5.985, 9.366, 16.168], [7.862, 9.688, 6.406], [9.864, 2.401, 6.15], [0.225, 4.567, 10.238], [4.021, 10.445, 8.346], [7.293, 3.114, 5.738], [2.915, 6.08, 5.213], [0.54, 3.048, 9.746], [3.371, 5.82, 8.368], [4.822, 3.277, 6.657], [7.117, 3.914, 8.767], [0.1, 10.255, 10.197], [1.555, 5.878, 6.102], [7.579, 4.424, 11.712], [3.652, 4.265, 8.786], [3.831, 10.454, 5.226], [1.917, 5.953, 7.684], [3.85, 1.557, 8.436], [6.113, 4.17, 6.185], [3.097, 8.185, 10.298], [6.5, 8.32, 9.976], [1.142, 4.028, 12.642], [5.543, 10.196, 14.862], [1.891, 1.73, 6.079], [5.171, 9.845, 7.364], [1.826, 2.534, 10.598], [8.015, 0.734, 6.895], [0.844, 2.901, 6.583], [0.036, 4.894, 11.818], [9.223, 9.119, 5.728], [2.683, 10.059, 7.51], [0.941, 3.118, 8.197], [0.166, 8.823, 9.455], [7.833, 8.855, 9.241], [2.395, 0.167, 6.024], [1.379, 6.861, 14.323], [6.78, 3.153, 12.301], [8.362, 2.306, 6.716], [1.515, 8.191, 10.086], [4.749, 7.971, 5.307], [0.517, 7.113, 5.845], [4.431, 6.442, 5.692], [9.221, 8.09, 9.688], [0.293, 8.938, 7.844], [9.753, 2.126, 10.101], [5.069, 9.499, 5.765], [6.643, 5.219, 14.838], [5.994, 2.125, 19.273], [8.876, 0.759, 16.985], [3.093, 9.327, 21.625], [4.21, 7.578, 21.914], [5.575, 0.575, 23.386], [2.025, 9.348, 17.958], [3.091, 5.832, 21.626], [4.208, 0.577, 21.911], [9.885, 2.568, 17.616], [8.589, 0.909, 14.995], [6.874, 9.321, 23.015], [3.093, 2.329, 21.624], [9.614, 7.581, 19.69], [8.343, 5.824, 21.626], [5.619, 2.321, 21.428], [8.018, 0.571, 23.437], [1.93, 5.883, 17.813], [5.299, 6.025, 16.146], [1.625, 9.325, 23.019], [0.499, 5.804, 19.264], [2.769, 4.079, 23.438], [6.951, 8.595, 12.918], [7.456, 2.224, 17.599], [8.018, 4.07, 23.436], [4.208, 4.08, 21.912], [8.023, 7.573, 23.443], [6.87, 2.32, 23.012], [2.197, 0.421, 16.746], [6.842, 7.641, 19.173], [5.575, 2.381, 14.615], [1.622, 2.327, 23.014], [3.064, 7.525, 18.232], [0.326, 4.078, 23.388], [8.345, 9.321, 21.625], [0.366, 9.171, 19.305], [9.685, 9.401, 17.701], [9.462, 7.573, 21.917], [9.458, 4.072, 21.912], [0.374, 9.316, 21.434], [6.873, 5.822, 23.015], [-0.332, 0.573, 19.736], [5.788, 9.466, 19.355], [2.774, 7.58, 23.445], [0.468, 2.411, 19.312], [1.611, 7.534, 19.646], [4.895, 2.514, 17.5], [2.036, 1.841, 18.118], [5.621, 9.319, 21.43], [5.581, 7.573, 23.388], [7.266, 6.898, 13.898], [1.594, 4.072, 19.606], [5.576, 4.076, 23.386], [1.622, 5.828, 23.018], [2.644, 9.702, 14.691], [0.369, 2.321, 21.43], [6.94, 5.564, 17.476], [8.402, 4.021, 18.059], [5.62, 5.823, 21.43], [0.087, 8.874, 13.165], [0.371, 5.821, 21.432], [4.511, 4.046, 19.801], [9.605, 4.03, 19.754], [2.769, 0.579, 23.436], [8.342, 2.32, 21.622], [4.911, 9.322, 17.418], [0.331, 7.572, 23.393], [0.327, 0.577, 23.387], [4.547, 0.603, 19.754], [5.907, 5.745, 19.376], [4.37, 7.692, 19.778], [9.459, 0.572, 21.912], [3.812, 0.786, 13.659], [7.086, 0.441, 19.437], [3.127, 3.997, 18.155], [8.387, 7.582, 17.699], [0.432, 0.574, 16.041], [3.084, 7.78, 14.395], [6.764, 5.723, 12.274], [8.923, 0.725, 12.149], [-0.025, 0.321, 13.877], [4.472, 5.866, 17.992], [5.634, 9.026, 11.575], [3.664, 7.362, 16.212], [4.607, 6.546, 13.958], [7.084, 1.132, 13.456], [3.348, 1.722, 15.616], [9.594, 5.71, 17.76], [5.153, 4.344, 13.397], [9.182, 6.922, 14.261], [7.015, 3.999, 19.522], [6.464, 7.781, 15.722], [5.377, 0.368, 12.11]]}, "notes_on_the_results": {"known_limit": "Where our DFT code holds a lanthanide's 4f shell in the core, it uses pslibrary's PAW files with an added f projector. That projector was set by agreement with VASP, so a repeat in VASP isn't wholly independent. "}, "run_times": ["melt and quench of 2 cells with the learned potential PET-MAD, 64 runs (165 atoms): 2,145 to 5,283 s each on 4 vCPUs (AMD EPYC, Intel Xeon).", "r²SCAN relaxation in our DFT code, 126 runs (165 atoms): 118 to 1,327 s each on 16 vCPUs (AMD EPYC, Intel Xeon).", "HSE06 single point in our DFT code, 4 runs (165 atoms): 868 to 1,175 s each on 16 vCPUs (AMD EPYC, Intel Xeon)."]}